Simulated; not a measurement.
{"material": "Hf0.5Zr0.5O2 with Sn on 6.25% of the cation sites, as a (111) film at -2% biaxial strain", "series": ["Hf0.5Zr0.5O2 with 2 X on cation sites, in a cell of 32 formula units, as a (111) film at -2% strain: the element X changes", "Hf0.5Zr0.5O2 with 2 Sn on cation sites, in a cell of 32 formula units, as a (111) film: the strain changes", "Fluorite oxides with 2 Sn on cation sites, in a cell of 32 formula units, as a (111) film at -2% strain: the host changes"], "method": "Plane-wave PAW DFT in our DFT code, with static nuclei, in a neutral periodic cell of 32 formula units, Hf15Zr15Sn2O64. Structures were searched with the learned potential PET-MAD, which also proposed the steps, and relaxed on r²SCAN+rVV10's forces at the k-point (¼, ¼, ¼). Values in r²SCAN, PBEsol and LDA are each relaxed again in that functional, on its own lattice, and HSE06's are single points on the r²SCAN+rVV10 structures. Energies, gaps and charges are taken on four k-points that include Γ, after a search for lower electronic states, which also tries spin in the main method, and in the others if the gap is narrow. A gap is between the last filled and the first empty level there, a defect's included. The smooth cutoff is centred at 570 eV, or 510 eV in HSE06. The film is a bulk cell with no surfaces, whose plane is held at this strain from the same composition's stress-free polar phase (positive is tensile). It can stretch and shear out of that plane. The polar phase's long axis is a, its polar and spacer layers alternate along b, and its polar axis is c. Space groups are those of the pure oxides. The starting state was tested for a plateau by relaxing its atoms further, towards 0.001 eV/Å, and then its cell if they moved, and any fall of over 0.5 meV per formula unit was kept. The reversed states and any minimum on a route weren't tested so. The cations are in one fixed quasi-random arrangement. Coordinations are Hoppe's effective ones, with their weighted bond lengths. The dopants' and vacancies' sites aren't searched again in the reversed state, so it can differ in energy. Uniform reversal is a climbing elastic band on which the rows of anions along c are held in step, as is the ions' net shift along a and b. The atoms are otherwise free. A barrier is its top over the starting state. That top wasn't tested for a second unstable direction, so a lower way may lie beside it. The polarisation is half the charge that a reversal moves along c, by Berry phases. Those phases, and the images' and the reversed state's energies, are at (¼, ¼, ¼). The steepest slope is the field along c at which the band's own path would run downhill throughout. Nothing is relaxed in a field, so it only estimates the intrinsic coercive field. Real films switch by nuclei and moving walls, at lower fields. The free path holds no atoms, and its barrier depends on the cell's size. It was searched with PET-MAD, on which its way between the saddles rests. The other methods have only the saddle that is highest in the main one.", "known_errors": ["The checks against measurements give mean differences, for r²SCAN+rVV10 unless another method is named. Our marks were set beforehand. A value's is in brackets, and changes between compositions or stresses have to be within 50% of their size, with 80% going the right way.", "The polarisation by the tetragonal route, against spontaneous ones inferred from Y-doped HfO2 films: 12% off on 3 values (mark 20%). This met our marks.", "That polarisation, against √3 times the remanent one of (111) HfO2 films with Ce, Y or Zr: 2.1 times as large on 5 values (mark 20%); the changes are 46% off; 2 of 2 go the right way. This missed our marks. A remanent value counts only the part of a film that is polar and switches.", "The steepest slope of a uniform reversal's energy against its polarisation, on the route where it's least, against the coercive fields along c of (111) HfO2 films with Ce, Y or Zr: 7.7 times as large on 5 values (mark 50%). This missed our marks. Films switch by nuclei and moving walls.", "Barriers have no measured values. Other dopants weren't checked, nor the effects of vacancies or strain.", "VASP's r²SCAN+rVV10 differs by 4% on 22 barriers (of 74 meV per formula unit on average).", "In undoped crystals, on 24 barriers (of 106 meV per formula unit on average), the differences from the RPA are 5% for r²SCAN+rVV10, 7% for r²SCAN, 5% for PBEsol, 9% for LDA and 12% for HSE06.", "The free path is searched twice, the second time harder, and the lower sound one is kept. ", "Our DFT code warns that the Berry phases' mesh is coarse, but 2×2×4 k-points changed 15 polarisations by 0.3% at most.", "Another quasi-random arrangement of the dopants changed 48 uniform barriers by 11% on average, and 37 meV per formula unit at most."], "starting_state": {"r²SCAN+rVV10": {"a_b_c_A": [5.206, 5.0, 5.029], "angles_deg": [88.5, 88.6, 88.7], "volume_per_cation_site_A3": 32.7, "by_element": {"Sn": {"coordination": 6.7, "bond_A": 2.109, "bader_charge_e": 2.62}, "Hf": {"coordination": 6.8, "bond_A": 2.118, "bader_charge_e": 2.73}, "Zr": {"coordination": 6.8, "bond_A": 2.131, "bader_charge_e": 2.69}, "O": {"coordination": 3.4, "bond_A": 2.122, "bader_charge_e": -1.35}}, "mean_anion_shifts_from_fluorite_A": {"tetragonal_along_a": 0.351, "polar_along_c": 0.297, "antipolar_along_c": 0.297}, "mean_stress_in_the_plane_GPa": -8.7}, "gap_eV": {"r²SCAN+rVV10": 4.42, "HSE06": 5.53}}, "uniform_reversal": {"by the tetragonal structure": {"motion": "The threefold oxygens go back through their fluorite sites, and the same layers end polar.", "barrier_meV_per_formula_unit": {"r²SCAN+rVV10": 48.0, "r²SCAN": 42.9, "PBEsol": 43.7, "LDA": 44.8, "HSE06": 37.8}, "polarisation_uC_per_cm2": {"r²SCAN+rVV10": 56.9, "r²SCAN": 54.6, "PBEsol": 57.1, "LDA": 59.4}, "steepest_slope_as_a_field_there_and_back_MV_per_cm": {"r²SCAN+rVV10": [11.3, 11.1], "r²SCAN": [10.2, 9.8], "PBEsol": [10.9, 10.6], "LDA": [11.6, 11.5]}, "reversed_state's_energy_meV_per_formula_unit": {"r²SCAN+rVV10": -1.5, "r²SCAN": -1.8, "PBEsol": -1.7, "LDA": -1.3}, "r²SCAN+rVV10": {"band": "It began as a straight one by the undistorted tetragonal structure, since a band by way of the relaxed tetragonal minimum was higher.", "polarisation_normal_to_the_film_uC_per_cm2": 34.0, "anions'_mean_travel_against_the_cations_A": 0.594, "effective_charge_of_an_anion_over_that_travel_e": -1.96, "images": {"charge_switched_uC_per_cm2": [0.0, 7.4, 15.3, 24.1, 33.2, 46.6, 54.5, 66.1, 79.7, 89.1, 98.0, 106.2, 113.8], "energy_meV_per_formula_unit": [0.0, 7.9, 25.4, 42.2, 48.2, 40.6, 34.7, 39.7, 46.3, 40.5, 23.7, 6.1, -1.5], "largest_force_left_eV_per_A": 0.04}}, "top": {"r²SCAN+rVV10": {"a_b_c_A": [5.236, 5.039, 5.059], "angles_deg": [87.8, 88.0, 87.9], "volume_per_cation_site_A3": 33.31, "by_element": {"Sn": {"coordination": 5.7, "bond_A": 2.077, "bader_charge_e": 2.6}, "Hf": {"coordination": 6.2, "bond_A": 2.108, "bader_charge_e": 2.73}, "Zr": {"coordination": 6.3, "bond_A": 2.127, "bader_charge_e": 2.69}, "O": {"coordination": 3.1, "bond_A": 2.116, "bader_charge_e": -1.35}}, "mean_anion_shifts_from_fluorite_A": {"tetragonal_along_a": 0.313, "polar_along_c": 0.119, "antipolar_along_c": 0.101}, "mean_stress_in_the_plane_GPa": -5.3}, "gap_eV": {"r²SCAN+rVV10": 4.47, "HSE06": 5.56}}}, "with the layers changing roles": {"motion": "The spacer layers turn polar as the polar ones turn into spacers. Halfway is the Pbcn structure, or the tetragonal one where the antipolar shift vanishes.", "barrier_meV_per_formula_unit": {"r²SCAN+rVV10": 48.2, "r²SCAN": 42.9, "PBEsol": 44.1, "LDA": 45.2, "HSE06": 37.6}, "polarisation_uC_per_cm2": {"r²SCAN+rVV10": 57.0, "r²SCAN": 54.9, "PBEsol": 57.3, "LDA": 59.5}, "steepest_slope_as_a_field_there_and_back_MV_per_cm": {"r²SCAN+rVV10": [11.3, 10.8], "r²SCAN": [9.9, 9.3], "PBEsol": [10.9, 10.4], "LDA": [11.7, 11.4]}, "reversed_state's_energy_meV_per_formula_unit": {"r²SCAN+rVV10": -0.3, "r²SCAN": -0.3, "PBEsol": -0.3, "LDA": -0.3}, "antipolar_shift_near_halfway_A": {"r²SCAN+rVV10": 0.01, "r²SCAN": 0.0, "PBEsol": 0.0, "LDA": 0.0}, "r²SCAN+rVV10": {"polarisation_normal_to_the_film_uC_per_cm2": 34.0, "anions'_mean_travel_against_the_cations_A": 0.594, "effective_charge_of_an_anion_over_that_travel_e": -1.96, "images": {"charge_switched_uC_per_cm2": [0.0, 9.2, 18.1, 26.4, 33.5, 46.3, 57.9, 65.6, 79.0, 87.3, 95.9, 104.8, 113.9], "energy_meV_per_formula_unit": [0.0, 11.5, 31.5, 44.9, 48.4, 42.3, 37.3, 42.2, 47.8, 43.7, 29.8, 10.7, -0.3], "largest_force_left_eV_per_A": 0.06}}, "top": {"r²SCAN+rVV10": {"a_b_c_A": [5.243, 5.04, 5.061], "angles_deg": [87.7, 87.9, 87.8], "volume_per_cation_site_A3": 33.36, "by_element": {"Sn": {"coordination": 5.7, "bond_A": 2.076, "bader_charge_e": 2.6}, "Hf": {"coordination": 6.2, "bond_A": 2.106, "bader_charge_e": 2.73}, "Zr": {"coordination": 6.3, "bond_A": 2.128, "bader_charge_e": 2.69}, "O": {"coordination": 3.1, "bond_A": 2.115, "bader_charge_e": -1.35}}, "mean_anion_shifts_from_fluorite_A": {"tetragonal_along_a": 0.317, "polar_along_c": 0.118, "antipolar_along_c": 0.105}, "mean_stress_in_the_plane_GPa": -5.1}, "gap_eV": {"r²SCAN+rVV10": 4.47, "HSE06": 5.56}}}, "across the cation planes": {"motion": "The threefold oxygens go on through a plane of cations, by the Pbcm structure. That moves charge the opposite way to the other two routes.", "barrier_meV_per_formula_unit": {"r²SCAN+rVV10": 130.1, "r²SCAN": 144.0, "PBEsol": 134.7, "LDA": 126.5, "HSE06": 159.6}, "polarisation_uC_per_cm2": {"r²SCAN+rVV10": 66.4, "r²SCAN": 68.0, "PBEsol": 66.4, "LDA": 66.0}, "steepest_slope_as_a_field_there_and_back_MV_per_cm": {"r²SCAN+rVV10": [14.2, 14.3], "r²SCAN": [15.1, 15.2], "PBEsol": [14.7, 14.9], "LDA": [17.4, 16.4]}, "reversed_state's_energy_meV_per_formula_unit": {"r²SCAN+rVV10": -2.4, "r²SCAN": -2.7, "PBEsol": -2.4, "LDA": -2.2}, "r²SCAN+rVV10": {"polarisation_normal_to_the_film_uC_per_cm2": 39.6, "anions'_mean_travel_against_the_cations_A": 0.664, "effective_charge_of_an_anion_over_that_travel_e": -2.04, "images": {"charge_switched_uC_per_cm2": [0.0, 7.6, 17.8, 31.9, 48.4, 66.1, 84.1, 100.7, 114.8, 125.2, 132.7], "energy_meV_per_formula_unit": [0.0, 7.5, 32.4, 72.8, 113.0, 130.2, 112.4, 71.2, 30.3, 5.2, -2.4], "largest_force_left_eV_per_A": 0.04}}, "top": {"r²SCAN+rVV10": {"a_b_c_A": [5.225, 4.971, 4.956], "angles_deg": [89.7, 89.2, 88.7], "volume_per_cation_site_A3": 32.17, "by_element": {"Sn": {"coordination": 5.9, "bond_A": 2.072, "bader_charge_e": 2.6}, "Hf": {"coordination": 6.1, "bond_A": 2.105, "bader_charge_e": 2.72}, "Zr": {"coordination": 6.1, "bond_A": 2.118, "bader_charge_e": 2.68}, "O": {"coordination": 3.0, "bond_A": 2.096, "bader_charge_e": -1.34}}, "mean_anion_shifts_from_fluorite_A": {"tetragonal_along_a": 0.373, "polar_along_c": 0.619, "antipolar_along_c": 0.619}, "mean_stress_in_the_plane_GPa": -5.7}, "gap_eV": {"r²SCAN+rVV10": 4.54, "HSE06": 5.57}}}}, "easiest_uniform_route": {"r²SCAN+rVV10": "by the tetragonal structure or with the layers changing roles (within 2 meV)", "r²SCAN": "by the tetragonal structure or with the layers changing roles (within 2 meV)", "PBEsol": "by the tetragonal structure or with the layers changing roles (within 2 meV)", "LDA": "by the tetragonal structure or with the layers changing roles (within 2 meV)", "HSE06": "with the layers changing roles or by the tetragonal structure (within 2 meV)"}, "lowest_free_path_found": {"search": "PET-MAD relaxed 14 paths, towards 3 reversed states. The one that was kept, by its r²SCAN+rVV10 top, began as the route across the cation planes, taken by single rows of oxygen. It has 7 high summits in PET-MAD, of which r²SCAN+rVV10 refined 1.", "barrier_meV_per_formula_unit": {"r²SCAN+rVV10": 26.7, "r²SCAN": 27.5, "PBEsol": 24.9, "LDA": 27.0, "HSE06": 28.9}, "PET-MAD": {"deepest_well_on_the_way_under_both_polar_states_meV_per_formula_unit": 19}, "r²SCAN+rVV10": {"barrier_eV_per_cell": 0.85, "barrier_over_the_lowest_uniform_one": 0.56, "rows_of_oxygen_at_the_top": {"under a fifth of the way": 0, "on their way": 4, "over four fifths of the way": 4}}, "top": {"r²SCAN+rVV10": {"a_b_c_A": [5.176, 5.027, 5.072], "angles_deg": [87.8, 88.5, 88.7], "volume_per_cation_site_A3": 32.95, "by_element": {"Sn": {"coordination": 6.7, "bond_A": 2.113, "bader_charge_e": 2.61}, "Hf": {"coordination": 6.7, "bond_A": 2.12, "bader_charge_e": 2.72}, "Zr": {"coordination": 6.7, "bond_A": 2.132, "bader_charge_e": 2.69}, "O": {"coordination": 3.4, "bond_A": 2.122, "bader_charge_e": -1.35}}, "mean_anion_shifts_from_fluorite_A": {"tetragonal_along_a": 0.309, "polar_along_c": 0.847, "antipolar_along_c": 0.847}, "mean_stress_in_the_plane_GPa": -5.5}, "gap_eV": {"r²SCAN+rVV10": 4.44, "HSE06": 5.56}}}, "changes": {"from": "Hf0.5Zr0.5O2 with Sn on 6.25% of the cation sites, as a (111) film at 0% biaxial strain", "the barrier to uniform reversal by the tetragonal structure, in meV per formula unit": {"r²SCAN+rVV10": -10.7, "r²SCAN": -15.4, "PBEsol": -10.7, "LDA": -8.7, "HSE06": -16.0, "methods_agree_on_the_sign": "yes"}, "the barrier to uniform reversal with the layers changing roles, in meV per formula unit": "Not compared, as the two cases' bands pass by different structures halfway.", "the barrier to uniform reversal across the cation planes, in meV per formula unit": {"r²SCAN+rVV10": -21.3, "r²SCAN": -20.9, "PBEsol": -19.9, "LDA": -25.8, "HSE06": -22.4, "methods_agree_on_the_sign": "yes"}, "the barrier on the lowest free path found, in meV per formula unit": {"r²SCAN+rVV10": -30.0, "PBEsol": -28.0, "LDA": -23.7, "methods_agree_on_the_sign": "yes", "note": "The two paths lead to different reversed states, by different routes, which the methods can rank differently."}, "the polarisation that reverses by the tetragonal structure, in μC/cm²": {"r²SCAN+rVV10": 4.7, "r²SCAN": 4.9, "PBEsol": 4.3, "LDA": 4.0, "methods_agree_on_the_sign": "yes"}, "the polarisation that reverses across the cation planes, in μC/cm²": {"r²SCAN+rVV10": -2.6, "r²SCAN": -2.8, "PBEsol": -2.2, "LDA": -2.0, "methods_agree_on_the_sign": "yes"}}, "r²SCAN+rVV10_structure_at_the_top_by_the_tetragonal_structure": {"cell_A": [[10.469, 0.202, 0.189], [0.17, 10.074, 0.189], [0.17, 0.202, 10.115]], "fractional_positions": {"Sn": "0.0113 0.9998 0.0098; 0.2440 0.5086 0.2647", "Hf": "0.0034 0.9994 0.5083; 0.9891 0.2462 0.7561; 0.0051 0.5015 0.5096; 0.9869 0.7408 0.2572; 0.2628 0.2500 0.5137; 0.2617 0.7480 0.5127; 0.4939 0.2439 0.2579; 0.4892 0.2443 0.7578; 0.5031 0.4992 0.0095; 0.5075 0.4964 0.5098; 0.4923 0.7422 0.2560; 0.7453 0.0095 0.7665; 0.7573 0.2513 0.0152; 0.7593 0.2495 0.5174; 0.7565 0.7522 0.0160", "Zr": "0.9912 0.2411 0.2580; 0.0062 0.4993 0.0086; 0.9917 0.7492 0.7584; 0.2467 0.0060 0.2671; 0.2436 0.0096 0.7611; 0.2558 0.2530 0.0190; 0.2436 0.5084 0.7619; 0.2563 0.7511 0.0168; 0.5027 0.0002 0.0093; 0.5061 0.9977 0.5100; 0.4904 0.7434 0.7584; 0.7448 0.0050 0.2643; 0.7440 0.5066 0.2629; 0.7466 0.5070 0.7668; 0.7582 0.7503 0.5182", "O": "0.1462 0.1274 0.1392; 0.1036 0.1340 0.3903; 0.1452 0.1427 0.6401; 0.0982 0.1365 0.8900; 0.0919 0.3797 0.1545; 0.1670 0.3937 0.4107; 0.0866 0.3962 0.6629; 0.1631 0.3916 0.9087; 0.1435 0.6265 0.1381; 0.1025 0.6367 0.3887; 0.1452 0.6401 0.6380; 0.1012 0.6360 0.8888; 0.0892 0.8806 0.1541; 0.1631 0.8909 0.4130; 0.0871 0.8979 0.6623; 0.1619 0.8908 0.9070; 0.3966 0.1217 0.1397; 0.3535 0.1160 0.3897; 0.3962 0.1183 0.6389; 0.3484 0.1205 0.8894; 0.3411 0.3685 0.1603; 0.4212 0.3540 0.4123; 0.3386 0.3638 0.6555; 0.4134 0.3623 0.9068; 0.3968 0.6199 0.1379; 0.3525 0.6118 0.3875; 0.3968 0.6174 0.6368; 0.3504 0.6179 0.8899; 0.3391 0.8631 0.1588; 0.4148 0.8569 0.4079; 0.3378 0.8634 0.6553; 0.4117 0.8621 0.9079; 0.6460 0.1346 0.1389; 0.6032 0.1329 0.3887; 0.6451 0.1321 0.6389; 0.5996 0.1342 0.8883; 0.5905 0.3890 0.1584; 0.6656 0.3895 0.4098; 0.5903 0.3855 0.6586; 0.6608 0.3903 0.9100; 0.6437 0.6343 0.1380; 0.6013 0.6322 0.3881; 0.6453 0.6302 0.6386; 0.6009 0.6333 0.8900; 0.5882 0.8894 0.1595; 0.6622 0.8886 0.4097; 0.5913 0.8860 0.6589; 0.6610 0.8904 0.9086; 0.8979 0.1090 0.1357; 0.8516 0.1179 0.3900; 0.8967 0.1190 0.6384; 0.8469 0.1271 0.8844; 0.8386 0.3571 0.1591; 0.9178 0.3602 0.4098; 0.8388 0.3640 0.6561; 0.9107 0.3672 0.9046; 0.8949 0.6131 0.1390; 0.8522 0.6174 0.3897; 0.8977 0.6203 0.6389; 0.8508 0.6253 0.8883; 0.8327 0.8530 0.1640; 0.9149 0.8625 0.4052; 0.8395 0.8673 0.6558; 0.9100 0.8706 0.9102"}}, "run_times": ["tighter r²SCAN+rVV10 relaxations of the phases in our DFT code, 6 runs (96 atoms): 63 to 115 s each on 8 vCPUs (AMD EPYC 9755).", "one route's r²SCAN+rVV10 relaxations and elastic bands in our DFT code, with starts and steps from PET-MAD, 4 runs (96 atoms): 683 to 1,127 s each on 8 vCPUs (AMD EPYC 9755).", "a search for paths with PET-MAD, and its r²SCAN+rVV10 saddles in our DFT code, 2 runs (96 atoms): 1,191 to 1,899 s each on 16 vCPUs (AMD EPYC 9755).", "r²SCAN+rVV10 single points in our DFT code, with a search for lower electronic states and Bader charges (96 atoms): 2,716 s on 8 vCPUs (AMD EPYC 9755).", "the phases, bands and saddle relaxed again in r²SCAN, in our DFT code, with steps from PET-MAD (96 atoms): 2,367 s on 8 vCPUs (AMD EPYC 9755).", "tighter r²SCAN relaxations of the phases in our DFT code (96 atoms): 271 s on 8 vCPUs (AMD EPYC 9755).", "r²SCAN single points in our DFT code, with a search for lower electronic states (96 atoms): 1,073 s on 8 vCPUs (AMD EPYC 9755).", "the phases, bands and saddle relaxed again in PBEsol, in our DFT code, with steps from PET-MAD (96 atoms): 1,345 s on 8 vCPUs (AMD EPYC 9755).", "tighter PBEsol relaxations of the phases in our DFT code (96 atoms): 233 s on 8 vCPUs (AMD EPYC 9755).", "PBEsol single points in our DFT code, with a search for lower electronic states (96 atoms): 230 s on 8 vCPUs (AMD EPYC 9755).", "the phases, bands and saddle relaxed again in LDA, in our DFT code, with steps from PET-MAD (96 atoms): 1,938 s on 8 vCPUs (AMD EPYC 9755).", "tighter LDA relaxations of the phases in our DFT code (96 atoms): 163 s on 8 vCPUs (AMD EPYC 9755).", "LDA single points in our DFT code, with a search for lower electronic states (96 atoms): 227 s on 8 vCPUs (AMD EPYC 9755).", "HSE06 single points in our DFT code, with a search for lower electronic states (96 atoms): 73 s on one H100.", "r²SCAN+rVV10 single points in our DFT code, with a search for lower electronic states and Berry phases (96 atoms): 3,207 s on 8 vCPUs (AMD EPYC 9755).", "r²SCAN single points in our DFT code, with a search for lower electronic states and Berry phases (96 atoms): 2,581 s on 8 vCPUs (AMD EPYC 9755).", "PBEsol single points in our DFT code, with a search for lower electronic states and Berry phases (96 atoms): 674 s on 8 vCPUs (AMD EPYC 9755).", "LDA single points in our DFT code, with a search for lower electronic states and Berry phases (96 atoms): 520 s on 8 vCPUs (AMD EPYC 9755)."]}